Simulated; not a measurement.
{"material": "Be₅Au on Ge(001)", "family": "metallic compounds on silicon and germanium", "design": {"semiconductor": "Ge", "face": "(001)", "contact": "Be5Au"}, "name": "Be₅Au on Ge(001)", "semiconductor": "Ge", "semiconductor_face": "(001)", "contact": "Be5Au", "contact_structure": "relaxed from COD 1510596", "contact_space_group": "F-43m", "spin": "none, so any magnetic order is left out", "terminating_element": null, "segregated_element": null, "method": "Periodic cells of alternating semiconductor and contact, each with two interfaces and its own orientation of the contact, which takes the strain. The learned potential PET-MAD chose each cell's endings and arrangement. Our DFT code then relaxed all but the semiconductor's middle in r²SCAN (PAW, 480 eV). A barrier joins r²SCAN's Fermi level to the bulk's HSE06 band edges through the electrostatic potential in that middle, with spin–orbit coupling in the valence edge. It and the interface energy are means of the cell's two interfaces. The interface energy is against the bulk semiconductor and the strained contact, whose strain energy is the learned potential's, at the chemical potentials given, which are in the middle of any range that is left free, and against the pure element for any added atoms. That with no reservoir has each cell at the potentials that favour it least, of those that the two crystals allow. A relaxation has settled once its forces are under 0.12 eV/Å and the next step promises under 0.03 eV, or once they are under 0.35 eV/Å and two steps have gained under 0.03 eV.", "check_against_measurements": {"summary": "This method failed its comparison with measurements on such contacts. Against published barriers of 12 compound contacts on Si and Ge, half of them sputtered nitrides and most with one reading, it was 0.30 eV off (root mean square). The difference between two contacts was 0.36 eV off, which is worse than the 0.26 eV of predicting none, and had the right sign in only 7 of 18 pairs that differ by 0.2 eV or more. Three of the nitrides, including the worst miss, had an amorphous layer at the interface, which the calculation lacks, but it fails without them too. SiGe and interface energies are unchecked. So these values are this method's, and aren't known to be a real contact's.", "properties": {}}, "known_limit": "In the comparison with measurements, six of the seven contacts on Ge whose electron barriers were calculated under 0.35 eV measure 0.49 to 0.60 eV. So a low calculated electron barrier on Ge, or a high one for holes, is probably not a real contact's.", "notes": ["with one cell, the barrier is that of the arrangement found, and another search could give a different one", "every interface is clean and at 0 K; the search lets the outer 3 to 4 Å of each crystal mix, which for a reactive metal can take up most or all of the contact, as that may be only 11 Å thick", "the search is short and can miss the lowest arrangement, and the barriers have no image lowering or band bending", "the k-mesh is shifted to leave out the zone's centre, so states at a band's very edge aren't sampled; a negative barrier means that the Fermi level lies in the band, and its size is rough", "VASP supplied the band edges' small steps from the k-mesh to the true extrema, and the spin–orbit shift"], "electron_barrier_eV": 0.61, "hole_barrier_eV": 0.04, "hse06_band_gap_eV": 0.65, "interface_energy_J_per_m2": 1.07, "interface_energy_with_no_reservoir_J_per_m2": 1.25, "values_are": "means over the cells", "cells_without_a_result": 0, "barrier_standard_error_eV": 0.14, "barrier_standard_error_is": "from the 0.14 eV by which such a contact's cells usually scatter", "chemical_potentials_against_the_elements_eV": {"Ge": 0.0, "Be": -0.05, "Au": -0.27}, "cells": [{"contact_face": "(100)", "contact_strains_percent": [4.1, 4.1], "area_angstrom2": 80.5, "formula": "Au23Be81Ge90", "electron_barrier_eV": 0.61, "hole_barrier_eV": 0.04, "interface_energy_J_per_m2": 1.07, "k_mesh": [4, 4, 1], "largest_force_eV_per_angstrom": 0.083, "relaxation_settled": true, "thickest_mixed_layer_angstrom": 0.5, "contact_atoms": 104, "contact_atoms_over_3.6_angstrom_from_the_semiconductors": 72, "structure_from_the_learned_potential": {"lattice_angstrom": [[4.013, 8.027, 0.0], [-8.027, 4.013, 0.0], [4.106, 0.752, 39.647]], "species": ["Au", "Au", "Au", "Au", "Be", "Be", "Be", "Be", "Be", "Be", "Be", "Be", "Be", "Be", "Be", "Be", "Be", "Be", "Be", "Be", "Be", "Be", "Be", "Be", "Au", "Au", "Au", "Au", "Be", "Ge", "Ge", "Ge", "Ge", "Au", "Ge", "Ge", "Ge", "Ge", "Ge", "Ge", "Ge", "Ge", "Ge", "Ge", "Ge", "Ge", "Ge", "Ge", "Ge", "Ge", "Ge", "Ge", "Ge", "Ge", "Ge", "Ge", "Ge", "Ge", "Ge", "Ge", "Ge", "Ge", "Ge", "Ge", "Ge", "Ge", "Ge", "Ge", "Ge", "Ge", "Ge", "Ge", "Ge", "Ge", "Ge", "Ge", "Ge", "Ge", "Ge", "Ge", "Ge", "Ge", "Ge", "Ge", "Ge", "Ge", "Ge", "Ge", "Ge", "Ge", "Ge", "Ge", "Ge", "Ge", "Ge", "Ge", "Ge", "Ge", "Ge", "Ge", "Ge", "Ge", "Ge", "Ge", "Ge", "Ge", "Ge", "Ge", "Ge", "Ge", "Ge", "Ge", "Ge", "Ge", "Ge", "Ge", "Ge", "Ge", "Ge", "Ge", "Au", "Au", "Au", "Au", "Au", "Au", "Be", "Be", "Be", "Be", "Be", "Be", "Be", "Be", "Be", "Be", "Be", "Be", "Be", "Be", "Be", "Be", "Be", "Be", "Be", "Be", "Au", "Au", "Au", "Au", "Be", "Be", "Be", "Be", "Be", "Be", "Be", "Be", "Be", "Be", "Be", "Be", "Be", "Be", "Be", "Be", "Be", "Be", "Be", "Be", "Au", "Au", "Au", "Au", "Be", "Be", "Be", "Be", "Be", "Be", "Be", "Be", "Be", "Be", "Be", "Be", "Be", "Be", "Be", "Be", "Be", "Be", "Be", "Be"], "cartesian_positions_angstrom": [[-1.108, 5.246, -17.442], [-5.106, 7.3, -17.372], [-3.146, 11.309, -17.362], [0.89, 9.261, -17.344], [-3.616, 5.32, -16.768], [-4.669, 3.24, -16.744], [-2.621, 7.293, -16.699], [1.425, 5.223, -16.677], [0.447, 3.234, -16.66], [-1.651, 9.292, -16.665], [-0.631, 1.239, -16.645], [2.39, 7.275, -16.64], [-0.222, 7.141, -15.996], [-2.087, 3.238, -15.953], [-4.038, 9.358, -15.913], [-6.066, 5.362, -15.909], [-2.1, 5.747, -15.175], [-0.106, 4.732, -15.142], [-0.143, 9.819, -15.106], [-4.078, 6.775, -15.09], [3.867, 7.757, -15.019], [-2.126, 10.843, -15.011], [-6.083, 7.756, -14.969], [1.856, 8.783, -14.965], [-4.094, 4.259, -14.77], [1.789, 6.318, -14.596], [-0.182, 2.211, -14.59], [-2.083, 8.243, -14.558], [-0.578, 6.303, -13.653], [-1.807, 4.115, -13.413], [0.208, 8.446, -13.196], [-4.334, 7.91, -12.996], [-7.28, 3.864, -12.877], [0.955, 4.139, -12.798], [-4.774, 4.02, -12.404], [0.186, 2.029, -11.539], [-4.006, 9.956, -11.517], [0.023, 6.122, -11.441], [-4.096, 6.096, -11.293], [-0.013, 10.007, -11.294], [-1.889, 2.038, -10.079], [2.045, 6.108, -10.02], [-2.005, 6.034, -9.993], [-2.059, 9.889, -9.94], [-6.04, 6.052, -9.848], [-1.976, 4.009, -8.587], [2.06, 8.096, -8.57], [-6.026, 3.952, -8.549], [1.981, 4.096, -8.528], [-2.024, 7.96, -8.468], [-3.999, 3.99, -7.144], [0.034, 8.037, -7.126], [4.031, 8.027, -7.1], [-0.01, 4.047, -7.102], [-4.043, 8.028, -7.084], [0.006, 10.033, -5.687], [-4.022, 5.999, -5.692], [-4.015, 10.038, -5.671], [0.005, 2.021, -5.688], [0.004, 6.043, -5.677], [2.007, 6.02, -4.257], [-2.007, 2.007, -4.257], [-2.007, 6.02, -4.257], [-2.007, 10.033, -4.257], [-6.02, 6.02, -4.257], [2.007, 8.027, -2.838], [-2.007, 4.013, -2.838], [-2.007, 8.027, -2.838], [-6.02, 4.013, -2.838], [-6.02, 8.027, -2.838], [-4.013, 8.027, -1.419], [0.0, 0.0, -1.419], [0.0, 4.013, -1.419], [0.0, 8.027, -1.419], [-4.013, 4.013, -1.419], [-4.013, 10.033, 0.0], [0.0, 2.007, 0.0], [0.0, 6.02, 0.0], [0.0, 10.033, 0.0], [-4.013, 6.02, 0.0], [-2.007, 6.02, 1.419], [-2.007, 10.033, 1.419], [-6.02, 6.02, 1.419], [2.007, 6.02, 1.419], [-2.007, 2.007, 1.419], [-2.007, 8.027, 2.838], [-6.02, 4.013, 2.838], [-6.02, 8.027, 2.838], [2.007, 8.027, 2.838], [-2.007, 4.013, 2.838], [0.0, 4.013, 4.257], [0.0, 8.027, 4.257], [-4.013, 4.013, 4.257], [-4.013, 8.027, 4.257], [0.0, 0.0, 4.257], [-0.016, 6.012, 5.696], [-0.005, 10.033, 5.643], [-4.005, 6.027, 5.695], [-4.039, 10.038, 5.695], [0.017, 2.001, 5.696], [-2.032, 1.942, 7.061], [-1.993, 10.092, 7.062], [-2.013, 6.017, 7.147], [-5.997, 6.045, 7.149], [1.975, 5.985, 7.148], [-2.032, 3.912, 8.491], [-1.999, 8.121, 8.494], [1.962, 8.002, 8.548], [-5.99, 4.027, 8.552], [-6.024, 8.02, 8.649], [-4.023, 12.031, 9.897], [-0.083, 3.907, 9.988], [-3.945, 8.112, 10.003], [-0.042, 8.056, 10.026], [-3.987, 3.964, 10.031], [-0.73, 5.956, 11.187], [-3.288, 6.057, 11.198], [-3.985, 10.146, 11.471], [-0.058, 1.88, 11.464], [-0.012, 10.022, 11.575], [1.684, 6.693, 12.468], [-5.728, 5.358, 12.467], [-2.093, 10.581, 13.187], [-1.948, 1.466, 13.188], [-3.872, 7.188, 13.444], [-0.172, 4.872, 13.45], [0.412, 1.055, 13.806], [-4.455, 10.995, 13.808], [1.521, 3.044, 13.863], [2.457, 4.991, 13.86], [-3.659, 3.069, 13.857], [-0.376, 8.981, 13.857], [-2.598, 5.064, 13.892], [-1.447, 6.994, 13.903], [0.852, 7.151, 14.743], [-4.891, 4.894, 14.741], [-0.989, 3.051, 14.774], [-3.047, 8.999, 14.776], [-1.022, 0.54, 15.354], [-3.024, 11.515, 15.354], [-2.998, 1.564, 15.417], [-1.044, 10.491, 15.418], [-5.014, 7.588, 15.466], [0.968, 4.465, 15.466], [-2.981, 6.556, 15.511], [-1.07, 5.494, 15.51], [0.998, 2.0, 16.151], [2.984, 6.04, 16.145], [-3.03, 4.018, 16.235], [-1.012, 8.04, 16.236], [-3.523, 8.024, 16.995], [0.485, 6.022, 16.947], [-5.545, 4.014, 16.915], [-1.513, 2.015, 16.951], [-4.535, 6.031, 16.954], [-0.522, 4.023, 16.995], [-2.531, 10.034, 16.947], [1.498, 8.038, 16.913], [-0.003, 10.038, 17.647], [4.006, 8.027, 17.641], [-2.011, 6.024, 17.663], [2.004, 4.021, 17.641], [-2.03, 3.506, 18.484], [-6.053, 5.511, 18.45], [-0.006, 7.536, 18.474], [-4.03, 9.547, 18.456], [-4.044, 4.511, 18.471], [-0.019, 2.501, 18.473], [-2.02, 8.547, 18.481], [2.004, 6.528, 18.441], [-0.012, 5.027, 19.199], [-4.032, 7.021, 19.229], [1.992, 9.029, 19.197], [-2.024, 11.046, 19.205], [-2.543, 5.021, 19.967], [1.496, 2.993, 19.964], [-0.524, 9.036, 19.972], [3.496, 7.022, 19.951], [-3.538, 3.023, 19.97], [0.495, 1.004, 19.971], [-1.53, 7.038, 19.964], [2.5, 5.01, 19.945], [0.975, 7.008, 20.734], [-2.997, 9.025, 20.755], [-1.005, 3.042, 20.783], [-5.03, 5.017, 20.767], [2.991, 8.535, 21.459], [-1.02, 10.544, 21.477], [0.978, 4.517, 21.433], [-3.029, 6.508, 21.482], [0.986, 9.542, 21.457], [-3.03, 11.523, 21.479], [-1.019, 5.516, 21.429], [-5.031, 7.526, 21.486]]}, "structure_relaxed_in_r2scan": {"lattice_angstrom": [[4.013, 8.027, 0.0], [-8.027, 4.013, 0.0], [4.083, 0.769, 39.635]], "species": ["Au", "Au", "Au", "Au", "Be", "Be", "Be", "Be", "Be", "Be", "Be", "Be", "Be", "Be", "Be", "Be", "Be", "Be", "Be", "Be", "Be", "Be", "Be", "Be", "Au", "Au", "Au", "Au", "Be", "Ge", "Ge", "Ge", "Ge", "Au", "Ge", "Ge", "Ge", "Ge", "Ge", "Ge", "Ge", "Ge", "Ge", "Ge", "Ge", "Ge", "Ge", "Ge", "Ge", "Ge", "Ge", "Ge", "Ge", "Ge", "Ge", "Ge", "Ge", "Ge", "Ge", "Ge", "Ge", "Ge", "Ge", "Ge", "Ge", "Ge", "Ge", "Ge", "Ge", "Ge", "Ge", "Ge", "Ge", "Ge", "Ge", "Ge", "Ge", "Ge", "Ge", "Ge", "Ge", "Ge", "Ge", "Ge", "Ge", "Ge", "Ge", "Ge", "Ge", "Ge", "Ge", "Ge", "Ge", "Ge", "Ge", "Ge", "Ge", "Ge", "Ge", "Ge", "Ge", "Ge", "Ge", "Ge", "Ge", "Ge", "Ge", "Ge", "Ge", "Ge", "Ge", "Ge", "Ge", "Ge", "Ge", "Ge", "Ge", "Ge", "Ge", "Ge", "Au", "Au", "Au", "Au", "Au", "Au", "Be", "Be", "Be", "Be", "Be", "Be", "Be", "Be", "Be", "Be", "Be", "Be", "Be", "Be", "Be", "Be", "Be", "Be", "Be", "Be", "Au", "Au", "Au", "Au", "Be", "Be", "Be", "Be", "Be", "Be", "Be", "Be", "Be", "Be", "Be", "Be", "Be", "Be", "Be", "Be", "Be", "Be", "Be", "Be", "Au", "Au", "Au", "Au", "Be", "Be", "Be", "Be", "Be", "Be", "Be", "Be", "Be", "Be", "Be", "Be", "Be", "Be", "Be", "Be", "Be", "Be", "Be", "Be"], "cartesian_positions_angstrom": [[-1.096, 5.223, -17.428], [-5.076, 7.287, -17.38], [-3.134, 11.302, -17.344], [0.921, 9.243, -17.35], [-3.595, 5.289, -16.753], [-4.653, 3.227, -16.728], [-2.593, 7.278, -16.678], [1.457, 5.211, -16.66], [0.465, 3.215, -16.634], [-1.624, 9.249, -16.624], [-0.585, 1.231, -16.617], [2.412, 7.266, -16.623], [-0.245, 7.099, -15.941], [-2.113, 3.268, -15.936], [-4.023, 9.305, -15.859], [-6.084, 5.338, -15.9], [-2.101, 5.707, -15.145], [-0.081, 4.727, -15.127], [-0.121, 9.828, -15.09], [-4.057, 6.759, -15.073], [3.872, 7.728, -14.985], [-2.102, 10.807, -15.006], [-6.064, 7.734, -14.973], [1.881, 8.798, -14.938], [-4.115, 4.276, -14.782], [1.766, 6.344, -14.614], [-0.164, 2.202, -14.584], [-2.068, 8.201, -14.536], [-0.56, 6.254, -13.638], [-1.838, 4.052, -13.352], [0.242, 8.41, -13.206], [-4.356, 7.953, -12.973], [-7.304, 3.935, -12.819], [0.98, 4.162, -12.843], [-4.795, 4.022, -12.432], [0.169, 2.1, -11.494], [-4.02, 9.978, -11.5], [-0.009, 6.089, -11.389], [-4.115, 6.094, -11.302], [-0.019, 10.011, -11.303], [-1.909, 2.058, -10.067], [2.035, 6.101, -10.008], [-2.036, 6.053, -9.969], [-2.063, 9.903, -9.942], [-6.041, 6.065, -9.83], [-1.998, 4.021, -8.566], [2.049, 8.096, -8.572], [-6.025, 3.963, -8.546], [1.97, 4.098, -8.509], [-2.034, 7.985, -8.46], [-4.012, 3.996, -7.128], [0.028, 8.042, -7.125], [4.022, 8.03, -7.105], [-0.024, 4.051, -7.094], [-4.048, 8.033, -7.078], [0.007, 10.034, -5.684], [-4.024, 6.006, -5.688], [-4.017, 10.043, -5.672], [0.004, 2.02, -5.689], [0.001, 6.046, -5.677], [2.007, 6.02, -4.257], [-2.007, 2.007, -4.257], [-2.007, 6.02, -4.257], [-2.007, 10.033, -4.257], [-6.02, 6.02, -4.257], [2.007, 8.027, -2.838], [-2.007, 4.013, -2.838], [-2.007, 8.027, -2.838], [-6.02, 4.013, -2.838], [-6.02, 8.027, -2.838], [-4.013, 8.027, -1.419], [0.0, 0.0, -1.419], [0.0, 4.013, -1.419], [0.0, 8.027, -1.419], [-4.013, 4.013, -1.419], [-4.013, 10.033, 0.0], [0.0, 2.007, 0.0], [0.0, 6.02, 0.0], [0.0, 10.033, 0.0], [-4.013, 6.02, 0.0], [-2.007, 6.02, 1.419], [-2.007, 10.033, 1.419], [-6.02, 6.02, 1.419], [2.007, 6.02, 1.419], [-2.007, 2.007, 1.419], [-2.007, 8.027, 2.838], [-6.02, 4.013, 2.838], [-6.02, 8.027, 2.838], [2.007, 8.027, 2.838], [-2.007, 4.013, 2.838], [0.0, 4.013, 4.257], [0.0, 8.027, 4.257], [-4.013, 4.013, 4.257], [-4.013, 8.027, 4.257], [0.0, 0.0, 4.257], [-0.014, 6.014, 5.69], [-0.003, 10.033, 5.634], [-4.006, 6.025, 5.69], [-4.033, 10.039, 5.69], [0.014, 2.0, 5.691], [-2.036, 1.95, 7.051], [-1.984, 10.09, 7.05], [-2.01, 6.02, 7.137], [-5.998, 6.04, 7.134], [1.978, 5.998, 7.132], [-2.036, 3.92, 8.467], [-1.989, 8.121, 8.465], [1.954, 8.015, 8.536], [-5.978, 4.024, 8.539], [-6.024, 8.026, 8.607], [-4.02, 12.039, 9.868], [-0.083, 3.919, 9.948], [-3.942, 8.12, 9.948], [-0.055, 8.045, 10.018], [-3.97, 3.993, 10.022], [-0.725, 5.931, 11.183], [-3.305, 6.112, 11.188], [-3.925, 10.148, 11.408], [-0.108, 1.891, 11.405], [-0.006, 10.031, 11.556], [1.759, 6.655, 12.409], [-5.796, 5.387, 12.41], [-2.08, 10.606, 13.179], [-1.953, 1.445, 13.178], [-3.88, 7.069, 13.483], [-0.163, 4.968, 13.477], [0.379, 1.052, 13.787], [-4.416, 10.995, 13.784], [1.513, 3.048, 13.823], [2.471, 4.979, 13.822], [-3.651, 3.05, 13.867], [-0.391, 8.993, 13.868], [-2.552, 5.021, 13.935], [-1.491, 7.018, 13.932], [0.87, 7.09, 14.767], [-4.902, 4.949, 14.767], [-1.046, 3.107, 14.77], [-2.976, 8.926, 14.748], [-1.035, 0.52, 15.33], [-3.001, 11.533, 15.327], [-2.987, 1.543, 15.391], [-1.048, 10.502, 15.392], [-5.001, 7.554, 15.449], [0.956, 4.487, 15.447], [-2.995, 6.541, 15.542], [-1.049, 5.493, 15.535], [1.011, 1.99, 16.137], [2.974, 6.034, 16.129], [-3.021, 4.012, 16.284], [-1.021, 8.04, 16.273], [-3.518, 8.04, 16.984], [0.499, 6.032, 16.949], [-5.532, 4.022, 16.888], [-1.503, 2.022, 16.934], [-4.54, 6.016, 16.96], [-0.523, 3.997, 16.985], [-2.54, 10.022, 16.921], [1.493, 8.021, 16.888], [-0.019, 10.035, 17.68], [3.995, 8.025, 17.651], [-2.029, 6.036, 17.687], [2.002, 4.013, 17.658], [-2.01, 3.497, 18.509], [-6.047, 5.503, 18.453], [0.005, 7.539, 18.474], [-4.029, 9.551, 18.446], [-4.053, 4.499, 18.482], [-0.014, 2.491, 18.467], [-2.028, 8.559, 18.493], [2.008, 6.534, 18.438], [-0.006, 5.023, 19.202], [-4.034, 7.027, 19.228], [1.992, 9.029, 19.204], [-2.019, 11.035, 19.203], [-2.541, 5.026, 19.97], [1.507, 2.995, 19.96], [-0.516, 9.046, 19.974], [3.499, 7.025, 19.951], [-3.527, 3.02, 19.992], [0.501, 0.995, 19.98], [-1.538, 7.035, 19.955], [2.496, 5.0, 19.939], [0.968, 7.029, 20.734], [-2.975, 9.029, 20.742], [-1.031, 3.049, 20.769], [-5.057, 4.992, 20.757], [3.011, 8.521, 21.486], [-1.01, 10.543, 21.486], [0.99, 4.497, 21.45], [-3.004, 6.518, 21.502], [0.976, 9.55, 21.481], [-3.035, 11.512, 21.485], [-1.034, 5.529, 21.444], [-5.045, 7.53, 21.502]]}}], "notes_on_the_results": {"notes": ["the search could add or remove atoms at the chemical potentials given, as if from a reservoir, and the interface energy includes what that gained; had the two crystals been their only source, with pure elements left over, the same cells would give 1.25 J/m², or less if those elements reacted in turn"]}, "run_times": ["structure search with the learned potential PET-MAD, 5 runs (168 to 247 atoms): 904 to 1,605 s each on 16 vCPUs (AMD EPYC).", "r²SCAN relaxation in our DFT code (194 atoms): 296 s on 16 vCPUs (Intel Xeon).", "r²SCAN single point in our DFT code (194 atoms): 743 s on 60 vCPUs (Intel Xeon)."]}